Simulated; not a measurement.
{"formula": "ZnRuSbO6", "space_group": "P4_2nm", "property": "band gap and magnetic moments under pressure", "method": {"name": "r²SCAN, from cells of slightly less and more volume with the shape and atoms relaxed, at 0 K", "program": "dft", "known_error": "In our tests of r²SCAN on nine mostly stiff crystals without moments, the gap's dE/d ln V was on average 1.0 eV from the measured one and its dE/dP 7 meV per GPa, though a soft crystal's error per GPa can be many times that, and those tests say nothing of a magnet's slopes."}, "notes": ["The slopes leave out spin–orbit coupling, which can change them.", "The remaining notes are on the crystal's structure and ground state.", "The magnetic orders were compared without spin–orbit coupling, which is strong on Ru, and can change which is lowest.", "r²SCAN can choose the wrong magnetic order, or give one to a crystal that really has none."], "caution": "The crystal's structure or ground state is in some doubt; see the notes after the results.", "structure": {"cell": {"a": 4.646, "c": 9.203}, "sites": [["Zn", "2a", 0, 0, 0], ["Ru", "2a", 0, 0, 0.3325], ["Sb", "2a", 0, 0, 0.6696], ["O", "4c", 0.1876, 0.1876, 0.4984], ["O", "4c", 0.1974, 0.1974, 0.176], ["O", "4c", 0.202, 0.202, 0.829]], "relaxed_in": "r²SCAN", "starting_structure": "a calculated one from the Alexandria database"}, "values": {"gap_slope_with_pressure_meV_per_GPa": -5.4, "gap_slope_with_log_volume_eV": 1.07, "least_direct_gap_slope_with_log_volume_eV": 1.07, "log_moment_slope_with_log_volume": 0.24, "hydrostatic_bulk_modulus_GPa": 197}, "ground_state": {"method": "r²SCAN", "program": "dft", "energy_above_hull_meV_per_atom": 37, "band_gap_eV": 0.57, "band_gap_with_spin_orbit_eV": 0.56, "magnetic_order": "antiferromagnetic"}, "notes_on_the_results": {"notes": ["With 2% less and more volume (steps of 0.02 in ln V), and the shape and atoms relaxed, in the same magnetic order, the pressure changes by +4.13 and −3.74 GPa, which is a bulk modulus of 197 GPa. Each 1% of volume changes a by 0.41% and c by 0.19%.", "The r²SCAN gap changes by −22 meV when squeezed and by +21 meV when stretched, so dE/d ln V is 1.07 eV and dE/dP is −5.4 meV per GPa.", "The least direct gap changes by −22 meV when squeezed and by +21 meV when stretched, so its dE/d ln V is 1.07 eV and its dE/dP is −5.4 meV per GPa.", "The integral of the spin density's size, which is 0.32 μB per atom, changes by −0.49% when squeezed and by +0.47% when stretched, so d ln m/d ln V is 0.24.", "The remaining notes are on the crystal's structure and ground state.", "Without a U, the gap in r²SCAN of a compound with moments on an open d shell can be several times too narrow."]}, "run_times": {"this_property": ["r²SCAN relaxation in a fixed cell, 5 runs (36 atoms, 100 k-points, spin-polarised): from 51 s (2 steps) to 1.7 min (5 steps) on 16 vCPUs, summing to 6.1 min.", "r²SCAN single point with band energies, 3 runs (36 atoms, 100 k-points, bands at 33 k-points, spin-polarised): 37 to 62 s each on 16 vCPUs (AMD EPYC), summing to 2.5 min.", "Together these used 2.3 vCPU-hours."]}}